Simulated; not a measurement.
{"formula": "K3YIr2O9", "space_group": "P6_3/mmc", "property": "band gap", "method": {"name": "HSE06, without phonons or spin–orbit coupling", "program": "dft", "known_error": "In our one test on a magnet of a 4d or 5d metal HSE06's gap was about 2 eV wider than the measured one, and in 44 magnetic insulators of 3d metals it missed by 0.7 eV on average."}, "notes": ["Spin–orbit coupling, which is left out, may change this gap.", "The remaining notes are on the crystal's structure and ground state.", "The magnetic orders were compared without spin–orbit coupling, which is strong on Ir, and can change which is lowest.", "r²SCAN can choose the wrong magnetic order, or give one to a crystal that really has none."], "values": {"band_gap_eV": 2.01, "gap_type": "direct", "valence_top_at": "M", "conduction_bottom_at": "M", "least_direct_gap_eV": 2.01, "band_gap_with_spin_orbit_eV": null}, "structure": {"cell": {"a": 5.919, "c": 14.519}, "sites": [["K", "2b", 0, 0, 0.25], ["K", "4f", "1/3", "2/3", 0.1065], ["Y", "2a", 0, 0, 0], ["Ir", "4f", "1/3", "2/3", 0.6542], ["O", "6h", 0.5273, 0.0546, 0.25], ["O", "12k", 0.1783, 0.3566, 0.5867]], "relaxed_in": "r²SCAN", "starting_structure": "a guess, made by putting other elements into another crystal's structure, and relaxing or resizing it with learned potentials"}, "ground_state": {"method": "r²SCAN", "program": "dft", "energy_above_hull_meV_per_atom": 0, "band_gap_eV": 0.81, "band_gap_with_spin_orbit_eV": 0.56, "magnetic_order": "antiferromagnetic"}, "notes_on_the_results": {"notes": ["HSE06 with spin–orbit coupling isn't set up here for magnets. The change that the coupling makes in r²SCAN would leave a gap of 1.76 eV, but what it does to this partly filled shell there needn't hold in HSE06."]}, "run_times": {"this_property": ["HSE06 single point with band energies (30 atoms, 32 k-points, bands at 2 k-points, spin-polarised): 4.0 min on 16 vCPUs (Intel Xeon)."]}}